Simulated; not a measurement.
{"formula": "KLiP2O6", "space_group": "P2_1/c", "property": "orbital make-up of the electronic states", "method": {"name": "r²SCAN, with Löwdin's projections of the states", "program": "our DFT code", "known_error": "In our tests on 61 crystals, our DFT code and VASP agreed within 0.05 eV on a centre and 1 point on a share nine times in ten, but another choice of orbitals often changes a share by 10 to 60% of itself, and typically moves a centre by 0.1 eV, or by 0.3 for an early metal's d and 0.7 for a metal's p."}, "notes": ["Our DFT code projects the states on free atoms' orbitals, made orthogonal by Löwdin's method, and our own script averages over energy, so counts and shares are approximate.", "A shell's centre is the mean energy of the middle 80% of its filled states, over all its element's atoms, and its marks are the means around their 10% and 90% points. Its count includes its share of the bonds, so a formally empty shell has one too.", "What a shell has below the lowest energy that is counted, as in the 2s bands of N, O and F, is left out, so its count can be short.", "Energies are from the valence-band top, and states are counted down to −12 eV, or −17 for K 3p. A shell may have gaps between its marks, so its centre is a mean and needn't be a level. Weight in a distant band can pull a mark far out, and the centre too.", "The shares of the highest filled and the lowest empty state are means over any states that are degenerate with them. Those within 0.3 eV can differ, since a flatter band nearby can outweigh that state.", "The remaining notes are on the crystal's structure and ground state.", "A real form can lie above another if it is made at high pressure or temperature. DFT can also misrank two forms, as r²SCAN puts rutile above anatase, and hcp Co above bcc.", "The gap in r²SCAN is typically 20 to 30% too narrow, by our tests."], "caution": "Some of these results are doubtful; see the notes after them.", "values": {"filled_shells": {"K 3p": {"electrons_per_atom": 6.0, "centre_eV": -10.75, "lower_mark_eV": -10.9, "upper_mark_eV": -10.6}, "P 3p": {"electrons_per_atom": 1.2, "centre_eV": -5.33, "lower_mark_eV": -9.8, "upper_mark_eV": -1.7}, "O 2p": {"electrons_per_atom": 5.0, "centre_eV": -2.61, "lower_mark_eV": -6.8, "upper_mark_eV": -0.4}}, "shares_within_0.3_eV_of_the_valence_band_top_percent": {"O 2p": 98, "P 3p": 1, "the rest": 2}, "shares_within_0.3_eV_of_the_conduction_band_bottom_percent": {"O 2p": 4, "the rest": 96}, "shares_of_the_highest_filled_state_percent": {"O 2p": 98, "the rest": 1}, "shares_of_the_lowest_empty_state_percent": {"O 2p": 2, "the rest": 98}}, "structure": {"cell": {"a": 13.722, "b": 5.519, "c": 15.439, "beta": 108.45}, "sites": [["K", "4e", 0.1237, 0.1746, 0.3692], ["K", "4e", 0.3746, 0.163, 0.6396], ["Li", "4e", 0.0726, 0.1835, 0.1392], ["Li", "4e", 0.4297, 0.1933, 0.8894], ["P", "4e", 0.1416, 0.6473, 0.516], ["P", "4e", 0.1444, 0.6832, 0.1938], ["P", "4e", 0.3398, 0.669, 0.4801], ["P", "4e", 0.3558, 0.6886, 0.8073], ["O", "4e", 0.0719, 0.6949, 0.4222], ["O", "4e", 0.0963, 0.5976, 0.7181], ["O", "4e", 0.1133, 0.6648, 0.0837], ["O", "4e", 0.1223, 0.0594, 0.7241], ["O", "4e", 0.1519, 0.1029, 0.0542], ["O", "4e", 0.2536, 0.7445, 0.0236], ["O", "4e", 0.2667, 0.7191, 0.2181], ["O", "4e", 0.2981, 0.6862, 0.8837], ["O", "4e", 0.3332, 0.0967, 0.9613], ["O", "4e", 0.3833, 0.0651, 0.2926], ["O", "4e", 0.4365, 0.6198, 0.3291], ["O", "4e", 0.4363, 0.7184, 0.0383]], "relaxed_in": "r²SCAN", "starting_structure": "a measured one from the Crystallography Open Database"}, "ground_state": {"method": "r²SCAN", "program": "our DFT code", "energy_above_hull_meV_per_atom": 9, "magnetic_order": "none"}, "notes_on_the_results": {"notes": ["The highest energy at which K 3p holds most of the states is −10.57 eV, with no empty range between that and the next filled states.", "The rest of the states lies in shells that aren't named, such as most elements' outer s, or in no orbital, as between the atoms. At the conduction-band bottom it is so large that the named shells are a poor description. Most metals' empty p shells aren't projected on, so their neighbours' counts and shares take in part of that weight.", "The remaining notes are on the crystal's structure and ground state.", "The crystal lies 9 meV per atom above another structure of this formula, a measured one (COD 1008946) in space group C2/c."]}, "run_times": {"this_property": ["Our DFT code, r²SCAN single point with density of states (80 atoms, 45 k-points, 200-point k-mesh for the density of states): 4.3 min on 16 vCPUs (AMD EPYC)."]}}